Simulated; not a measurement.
{"formula": "SrSb2Te4", "space_group": "Cmcm", "property": "band gap", "method": {"name": "HSE06, without phonons or spin–orbit coupling, but for the values that name the coupling", "program": "dft", "known_error": "In our tests on 27 semiconductors to which it gave under 1 eV, HSE06 missed the measured gap by 0.2 eV on average."}, "notes": ["The change that spin–orbit coupling makes to the gap is from HSE06 made self-consistent with it.", "The gap with the coupling is the one to compare with measurement.", "In our tests on 16 gaps under 4 eV, HSE06 with the coupling was 0.2 eV narrower than measured on average, and it can be 1 eV narrower in an ionic crystal.", "Coordinates of k are in the reciprocal axes of the conventional cell."], "caution": "Some of these results are doubtful; see the notes after them.", "structure": {"cell": {"a": 4.39, "b": 14.33, "c": 15.15}, "sites": [["Sr", "4c", 0, 0.1103, 0.25], ["Sb", "8f", 0, 0.3655, 0.0685], ["Te", "4a", 0, 0, 0], ["Te", "4c", 0, 0.4453, 0.25], ["Te", "8f", 0, 0.2728, 0.615]], "relaxed_in": "r²SCAN+rVV10", "starting_structure": "a calculated one from the Alexandria database"}, "values": {"band_gap_eV": 0.51, "gap_type": "direct", "valence_top_at": "zone-boundary point k = (0, 1, 0)", "conduction_bottom_at": "zone-boundary point k = (0, 1, 0)", "least_direct_gap_eV": 0.51, "band_gap_with_spin_orbit_eV": 0.09, "least_direct_gap_with_spin_orbit_eV": 0.09}, "ground_state": {"method": "r²SCAN+rVV10", "program": "dft", "energy_above_hull_meV_per_atom": 84, "band_gap_eV": 0.33, "band_gap_with_spin_orbit_eV": 0.0, "magnetic_order": "none"}, "notes_on_the_results": {"notes": ["In so narrow a gap the coupling may have inverted the bands, which this calculation doesn't check."]}, "run_times": {"this_property": ["HSE06 single point with band energies (14 atoms, 48 k-points, bands at 1 k-point): 35 s on 32 vCPUs (AMD EPYC).", "HSE06 single point with band energies, 2 runs (14 atoms, bands at 4 k-points): 19 s (12 k-points) and 22 s (20 k-points) on 16 vCPUs (AMD EPYC).", "HSE06+SOC single point (14 atoms, 20 k-points): 85 s on 32 vCPUs (AMD EPYC).", "HSE06+SOC single point with band energies, 3 runs (14 atoms, 20 k-points, bands at 5 k-points): 3.0 to 5.6 min each on 16 vCPUs, summing to 13 min.", "Together these used 4.8 vCPU-hours."]}}